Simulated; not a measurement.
{"material": "amorphous SiO₂/largely crystalline HfO₂ with an oxide layer of 75% Rb and 25% Ga", "family": "dipole layers between amorphous silica and largely crystalline hafnia", "design": {"dopant": "Ga", "codopant": "Rb", "share": 75}, "added_cations_1e14_per_cm2": {"Ga": 1.81, "Rb": 5.44}, "method": "Learned potentials made this structure. NEP89 quenched the two films, and PET-MAD relaxed them, and then, with every mass set to 25 u, melted the middle of the stack at 5000 K, held it at 3200 K for 4.5 ps, cooled it to 1400 K in 9 ps and then to 100 K, and relaxed it. r²SCAN at 500 eV (PAW, Γ point, dipole correction) then relaxed it for up to 12 steps, towards 0.12 eV/Å. Atoms tagged 0 stayed where the potentials put them, and those tagged 2 moved as one body. The undoped stacks' and crystalline oxides' values were calculated beforehand in the DFT code, with the same PAW files. A threshold shift is the vacuum step of a blank, which is the same stack with a layer of HfO₂, less this stack's.", "check_against_measurements": "This method missed its check: for six elements, differences between mean shifts were 0.32 V off, where 0.25 was allowed and predicting no change gives 0.44. That supports a large change's direction, and not its size. The other quantities are unchecked. No measured shift was compared for Ga. No measured shift was compared for Rb.", "limits": "There is no silicon channel, gate metal or fixed charge, and the layer was put at the interface by hand. The potentials have no explicit long-range electrostatics. PET-MAD's energies favour large dipoles more than r²SCAN's do, so it probably exaggerates differences between layers. The slab's free faces can set its gap. The melt's height is fixed by an assumed volume for each oxide, which the added thickness mostly repeats.", "note": "This is one small glass. Its step scatters from glass to glass by 0.6 to 1.2 V, depending on the layer, so only the mean of many is a prediction. A state's shares are as the DFT code divides it among the atoms, and another division would give other shares.", "zero_of_the_shifts": "The blank only adds HfO₂ to HfO₂, which should shift nothing, yet its vacuum step lies 0.26 ± 0.05 V from that of the stack with no layer, for an unknown cause. So the zero of these shifts is unsure by about that much, and those from the blank were mostly more negative than the measured ones.", "threshold_shift_of_all_cells_V": {"mean": -1.394, "standard_error": 0.114, "cells": 125, "mean_from_the_stack_with_no_layer": -1.127}, "r2SCAN": {"vacuum_step_hafnia_less_silica_eV": 1.416, "slab_gap_eV": 2.987, "highest_filled_state_shares": {"Si": 0.0, "O": 0.94, "Hf": 0.05, "Rb": 0.0, "Ga": 0.0}, "lowest_empty_state_shares": {"Si": 0.22, "O": 0.68, "Hf": 0.0, "Rb": 0.09, "Ga": 0.01}, "threshold_shift_V": -2.956, "largest_force_left_eV_per_angstrom": 0.092, "dopants": {"Ga": {"effective_coordination_number": 3.92, "oxygen_bond_angstrom": 1.846, "share_of_its_oxygens_on_Si": 0.0, "share_of_its_oxygens_on_Hf": 0.86}, "Rb": {"effective_coordination_number": 5.39, "oxygen_bond_angstrom": 2.951, "share_of_its_oxygens_on_Si": 0.57, "share_of_its_oxygens_on_Hf": 0.46}}, "Si_O_Si_bridges": 46, "oxygens_on_one_Si": 4, "O_O_bonds": 0}, "structure_from_the_learned_potentials": {"cell_angstrom": [10.5, 10.5, 30.0], "elements": "Si O Si O O O O Si Si Si O Si Si O O O O O Si O O O Si Si O O Si O O Si Si O Si O O O O O Si O O Si O O O O O Si Si O O O O Si Si O O O O O O Si Si O O O O Si O Si O O O Hf Hf O Hf Hf O Hf Hf O O O O O O O O O Hf Hf Hf O O O O O O O Hf Hf Hf Hf O O O O Hf O O O Hf O O Hf O O O O O Hf O O O O O Hf O O O O Hf O Hf Hf Hf Hf O O O O O Hf O Rb O O Rb O Rb Ga O Rb Rb Rb O Ga", "tags": "11111001000011011001110101010110000100111000010100101100000111001011101122211121121121111122211112121112121211111212221211212212111211111211122111111111111111", "positions_angstrom": [[6.414, 6.93, 9.911], [0.279, 9.284, 11.978], [1.844, 4.527, 10.919], [3.278, 1.297, 12.466], [7.237, 0.369, 10.075], [4.228, 0.771, 6.269], [3.615, 0.023, 8.624], [10.015, 6.143, 10.323], [8.544, 1.323, 6.385], [1.654, 8.799, 6.889], [7.317, 7.693, 6.366], [6.32, 3.353, 6.421], [7.643, 4.489, 11.175], [7.134, 3.234, 10.298], [10.498, 6.438, 8.81], [6.725, 5.848, 11.086], [9.073, 4.85, 10.508], [3.289, 8.769, 6.72], [4.272, 9.977, 7.239], [6.508, 8.433, 10.464], [0.564, 1.328, 12.384], [9.468, 7.734, 13.699], [1.027, 1.058, 6.1], [5.799, 2.96, 9.448], [3.034, 5.487, 8.286], [4.828, 1.959, 10.292], [7.544, 6.204, 7.009], [9.295, 7.425, 10.953], [8.376, 9.32, 8.249], [4.788, 1.454, 11.85], [7.083, 2.616, 13.411], [3.107, 3.1, 7.395], [0.102, 6.146, 7.231], [7.594, 2.522, 5.836], [7.888, 10.376, 5.969], [7.828, 1.293, 13.094], [9.104, 5.886, 6.702], [1.35, 9.315, 8.431], [1.902, 2.096, 12.948], [9.798, 0.304, 10.119], [0.817, 5.752, 11.221], [2.081, 4.222, 7.93], [1.308, 1.248, 7.706], [0.946, 4.78, 6.923], [2.177, 1.953, 5.322], [1.88, 3.542, 12.172], [8.712, 1.345, 8.029], [6.855, 9.825, 11.254], [7.343, 9.203, 6.969], [6.665, 4.953, 6.429], [5.509, 2.546, 12.786], [1.139, 9.95, 5.842], [5.47, 10.43, 11.922], [4.045, 5.542, 9.511], [8.544, 0.18, 9.153], [5.803, 9.532, 7.361], [6.145, 2.661, 7.9], [0.892, 7.412, 6.581], [7.179, 6.339, 8.588], [7.705, 4.029, 12.719], [1.548, 3.82, 9.462], [0.42, 0.216, 11.242], [2.012, 0.276, 8.817], [4.918, 3.121, 5.584], [3.263, 5.328, 10.913], [10.025, 1.533, 5.74], [1.804, 0.438, 10.391], [9.387, 8.382, 12.292], [5.089, 4.383, 9.335], [3.613, 2.255, 6.095], [4.806, 6.948, 9.573], [8.089, 9.381, 12.181], [2.165, 9.71, 22.829], [9.171, 8.039, 23.959], [0.432, 5.602, 22.351], [9.106, 6.419, 18.593], [9.158, 2.653, 21.718], [8.05, 3.119, 16.548], [9.181, 4.612, 22.856], [3.995, 6.222, 18.343], [5.886, 8.118, 20.302], [7.422, 6.794, 24.087], [5.147, 4.574, 18.207], [7.281, 1.225, 21.523], [5.669, 1.646, 23.533], [3.999, 9.024, 20.599], [7.634, 8.839, 20.682], [0.526, 6.358, 20.368], [2.499, 4.802, 18.723], [5.372, 2.15, 19.635], [3.912, 0.311, 23.366], [7.413, 0.31, 23.378], [5.669, 8.047, 23.953], [2.191, 9.318, 15.963], [3.924, 3.748, 21.281], [2.158, 9.961, 19.152], [2.846, 3.2, 16.694], [3.924, 9.233, 24.669], [2.131, 7.381, 18.46], [9.172, 1.642, 23.549], [0.152, 0.223, 19.535], [0.932, 2.678, 16.448], [4.074, 0.369, 19.715], [3.932, 5.605, 22.349], [3.891, 6.495, 20.401], [2.171, 1.646, 23.531], [7.329, 6.243, 20.43], [2.16, 7.14, 22.152], [7.184, 5.341, 18.533], [3.973, 1.183, 21.585], [9.436, 9.411, 18.737], [5.902, 10.119, 19.256], [2.15, 2.724, 21.706], [5.682, 4.619, 22.846], [9.167, 1.602, 19.817], [0.411, 0.308, 23.376], [5.662, 7.139, 22.147], [3.921, 6.792, 24.09], [6.784, 2.952, 14.975], [0.417, 9.228, 24.678], [7.509, 1.226, 17.197], [7.231, 1.285, 19.155], [7.411, 9.231, 24.678], [7.641, 5.122, 16.609], [2.181, 4.616, 22.848], [0.422, 6.788, 24.096], [7.436, 3.69, 21.324], [7.437, 5.603, 22.349], [0.396, 3.678, 21.29], [0.678, 6.461, 16.485], [9.666, 2.782, 15.475], [5.67, 9.711, 22.817], [3.648, 3.132, 18.483], [0.393, 8.98, 20.712], [0.577, 5.656, 18.353], [9.224, 7.84, 20.137], [5.676, 2.742, 21.787], [2.168, 8.042, 23.958], [0.004, 3.889, 17.713], [0.738, 0.973, 17.462], [0.501, 1.109, 21.51], [9.174, 7.135, 22.151], [9.165, 9.706, 22.832], [2.181, 8.082, 20.35], [7.598, 3.389, 18.589], [9.69, 0.144, 14.688], [1.739, 2.245, 14.502], [2.454, 2.093, 19.74], [3.204, 8.486, 11.556], [5.864, 7.14, 18.499], [4.594, 4.665, 14.903], [2.106, 7.581, 16.478], [3.825, 0.962, 17.719], [5.353, 0.442, 15.519], [8.521, 7.853, 16.343], [10.125, 5.18, 14.086], [3.708, 6.727, 16.413], [2.313, 10.472, 17.329]]}, "structure_after_r2SCAN": {"cell_angstrom": [10.5, 10.5, 30.0], "elements": "Si O Si O O O O Si Si Si O Si Si O O O O O Si O O O Si Si O O Si O O Si Si O Si O O O O O Si O O Si O O O O O Si Si O O O O Si Si O O O O O O Si Si O O O O Si O Si O O O Hf Hf O Hf Hf O Hf Hf O O O O O O O O O Hf Hf Hf O O O O O O O Hf Hf Hf Hf O O O O Hf O O O Hf O O Hf O O O O O Hf O O O O O Hf O O O O Hf O Hf Hf Hf Hf O O O O O Hf O Rb O O Rb O Rb Ga O Rb Rb Rb O Ga", "tags": "11111001000011011001110101010110000100111000010100101100000111001011101122211121121121111122211112121112121211111212221211212212111211111211122111111111111111", "positions_angstrom": [[6.425, 6.905, 9.924], [0.286, 9.33, 11.958], [1.86, 4.538, 10.911], [3.372, 1.307, 12.393], [7.244, 0.334, 10.08], [4.228, 0.771, 6.269], [3.615, 0.023, 8.624], [10.042, 6.16, 10.337], [8.544, 1.323, 6.385], [1.654, 8.799, 6.889], [7.317, 7.693, 6.366], [6.32, 3.353, 6.421], [7.702, 4.483, 11.174], [7.185, 3.254, 10.262], [10.498, 6.438, 8.81], [6.75, 5.824, 11.092], [9.103, 4.866, 10.466], [3.289, 8.769, 6.72], [4.272, 9.977, 7.239], [6.555, 8.405, 10.446], [0.68, 1.328, 12.439], [9.617, 7.764, 13.725], [1.027, 1.058, 6.1], [5.833, 2.969, 9.456], [3.034, 5.487, 8.286], [4.914, 1.942, 10.309], [7.544, 6.204, 7.009], [9.337, 7.441, 10.972], [8.376, 9.32, 8.249], [4.904, 1.423, 11.868], [7.294, 2.553, 13.399], [3.107, 3.1, 7.395], [0.102, 6.146, 7.231], [7.594, 2.522, 5.836], [7.888, 10.376, 5.969], [8.127, 1.298, 13.014], [9.104, 5.886, 6.702], [1.35, 9.315, 8.431], [2.036, 2.117, 12.931], [9.789, 0.362, 10.134], [0.848, 5.767, 11.22], [2.081, 4.222, 7.93], [1.308, 1.248, 7.706], [0.946, 4.78, 6.923], [2.177, 1.953, 5.322], [1.92, 3.54, 12.138], [8.712, 1.345, 8.029], [6.894, 9.775, 11.261], [7.343, 9.203, 6.969], [6.665, 4.953, 6.429], [5.705, 2.442, 12.808], [1.139, 9.95, 5.842], [5.526, 10.381, 11.936], [4.057, 5.544, 9.506], [8.544, 0.18, 9.153], [5.803, 9.532, 7.361], [6.145, 2.661, 7.9], [0.892, 7.412, 6.581], [7.179, 6.339, 8.588], [7.803, 4.011, 12.7], [1.552, 3.824, 9.455], [0.423, 0.275, 11.259], [2.012, 0.276, 8.817], [4.918, 3.121, 5.584], [3.284, 5.328, 10.905], [10.025, 1.533, 5.74], [1.789, 0.48, 10.375], [9.436, 8.392, 12.321], [5.091, 4.374, 9.326], [3.613, 2.255, 6.095], [4.824, 6.942, 9.574], [8.087, 9.315, 12.221], [2.951, 9.721, 22.815], [9.957, 8.05, 23.945], [1.218, 5.613, 22.336], [9.864, 6.433, 18.577], [9.956, 2.675, 21.717], [8.442, 3.072, 16.5], [9.967, 4.624, 22.842], [4.788, 6.236, 18.294], [6.642, 8.121, 20.29], [8.208, 6.805, 24.073], [5.887, 4.558, 18.104], [8.044, 1.229, 21.496], [6.456, 1.657, 23.519], [4.767, 9.056, 20.619], [8.392, 8.833, 20.685], [1.324, 6.39, 20.331], [3.28, 4.841, 18.624], [6.129, 2.16, 19.637], [4.698, 0.322, 23.352], [8.2, 0.321, 23.363], [6.455, 8.058, 23.938], [3.014, 9.403, 15.968], [4.707, 3.78, 21.27], [2.928, 10.002, 19.144], [3.417, 3.099, 16.665], [4.71, 9.244, 24.655], [2.94, 7.431, 18.434], [9.958, 1.654, 23.535], [0.908, 0.235, 19.553], [1.483, 2.68, 16.499], [4.841, 0.398, 19.724], [4.718, 5.616, 22.335], [4.696, 6.524, 20.344], [2.957, 1.658, 23.517], [8.085, 6.239, 20.408], [2.946, 7.151, 22.138], [7.965, 5.345, 18.52], [4.738, 1.216, 21.58], [10.19, 9.421, 18.742], [6.656, 10.118, 19.247], [2.941, 2.742, 21.712], [6.468, 4.63, 22.832], [9.932, 1.624, 19.798], [1.197, 0.32, 23.362], [6.448, 7.15, 22.132], [4.708, 6.803, 24.076], [7.092, 2.865, 14.973], [1.203, 9.24, 24.663], [8.142, 1.157, 17.193], [7.982, 1.29, 19.186], [8.197, 9.242, 24.664], [8.334, 5.116, 16.57], [2.967, 4.628, 22.834], [1.208, 6.799, 24.082], [8.226, 3.698, 21.303], [8.223, 5.614, 22.335], [1.184, 3.704, 21.279], [1.423, 6.587, 16.449], [10.128, 2.776, 15.601], [6.457, 9.722, 22.803], [4.372, 3.136, 18.42], [1.165, 9.0, 20.717], [1.36, 5.745, 18.323], [9.992, 7.857, 20.139], [6.454, 2.758, 21.786], [2.954, 8.053, 23.944], [0.783, 3.989, 17.744], [1.419, 0.961, 17.49], [1.279, 1.139, 21.496], [9.961, 7.146, 22.137], [9.951, 9.717, 22.818], [2.964, 8.113, 20.352], [8.293, 3.368, 18.548], [10.02, 0.188, 14.815], [2.048, 2.322, 14.475], [3.235, 2.127, 19.727], [3.163, 8.507, 11.932], [6.661, 7.144, 18.453], [4.879, 4.567, 14.856], [2.885, 7.67, 16.499], [4.603, 1.002, 17.707], [6.126, -0.06, 15.738], [9.097, 7.956, 16.5], [10.403, 5.29, 14.377], [4.48, 6.798, 16.355], [3.055, 10.572, 17.339]]}, "run_times": ["melt and quench of 2 cells with the learned potential PET-MAD, 64 runs (158 atoms): 2,617 to 5,335 s each on 4 vCPUs (AMD EPYC, Intel Xeon).", "r²SCAN relaxation, 125 runs (158 atoms): 124 to 1,173 s each on 16 vCPUs (AMD EPYC, Intel Xeon).", "HSE06 single point, 4 runs (158 atoms): 615 to 832 s each on 16 vCPUs (Intel Xeon)."]}